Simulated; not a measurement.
{"formula": "CsReO4", "space_group": "I4_1/amd", "property": "electric field gradients and quadrupole couplings", "method": {"name": "r²SCAN", "program": "dft", "known_error": "In our tests on 74 crystals, 83 quadrupole couplings of various elements lay typically 10% from the measured ones, and within 25% four times in five, though small ones can be far off."}, "notes": ["The gradients are for atoms at rest. Vzz is the tensor's principal value of largest size. A coupling is the size of eQVzz/h, for the isotope's tabulated quadrupole moment Q (Stone, IAEA, INDC(NDS)-0833, 2021). The gradients are calculated with harder PAW data than usual, which can change the gradients at elements other than Re by about a tenth.", "Spin–orbit coupling is left out, which can move the gradients at and beside Re. In our tests it moved some heavy elements' by next to nothing, and Bi's in Bi₂Se₃ by over half.", "The remaining notes are on the crystal's structure and ground state.", "A real form can lie above another if it is made at high pressure or temperature. DFT can also misrank two forms, as r²SCAN puts rutile above anatase, and hcp Co above bcc.", "The gap in r²SCAN is typically 20 to 30% too narrow, by our tests."], "caution": "The crystal's structure or ground state is in some doubt; see the notes after the results.", "values": {"sites": {"Cs": {"Vzz_1e21_V_per_m2": -8.54, "asymmetry": 0.0, "isotope": "133Cs", "quadrupole_coupling_size_MHz": 0.709, "highest_NQR_line_MHz": 0.152}, "Re": {"Vzz_1e21_V_per_m2": 1.84, "asymmetry": 0.0, "Vzz_axis": "along c", "isotope": "187Re", "quadrupole_coupling_size_MHz": 86.2, "highest_NQR_line_MHz": 25.9}, "O": {"Vzz_1e21_V_per_m2": 2.28, "asymmetry": 0.03, "isotope": "17O", "quadrupole_coupling_size_MHz": 1.41, "highest_NQR_line_MHz": 0.423}}}, "structure": {"origin_choice": 2, "cell": {"a": 5.912, "c": 14.749}, "sites": [["Cs", "4a", 0, 0.75, 0.125], ["Re", "4b", 0, 0.25, 0.375], ["O", "16h", 0, 0.0101, 0.3079]], "relaxed_in": "r²SCAN", "starting_structure": "a calculated one from the Materials Project"}, "ground_state": {"method": "r²SCAN", "program": "dft", "energy_above_hull_meV_per_atom": 10, "magnetic_order": "none"}, "notes_on_the_results": {"notes": ["By Löwdin's projections, Re's d orbitals hold 4.62 electrons, and dxy + dx²−y² − (dxz + dyz)/2 − dz² is 0.00, with z along the axis of Vzz. These counts move charge from anions to cations, so they compare only between sites with like neighbours, and to about 0.03 electron. A positive imbalance makes Vzz more positive, but uneven p orbitals, which aren't counted, often outweigh it.", "The remaining notes are on the crystal's structure and ground state.", "The crystal lies 10 meV per atom above another structure of this formula, one from the Materials Project in space group Pnma."]}, "run_times": {"this_property": ["r²SCAN single point with electric field gradients (12 atoms, 147 k-points, 800 eV cutoff): 21 s on 4 vCPUs (AMD EPYC).", "r²SCAN single point (12 atoms, 147 k-points): 13 s on 4 vCPUs (AMD EPYC).", "Together these used 2.3 vCPU-minutes."]}}